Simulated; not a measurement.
{"formula": "Ca4Mg4Fe3H22", "space_group": "P-43m", "property": "band gap under pressure", "method": {"name": "r²SCAN, from cells of slightly less and more volume with the shape and atoms relaxed, at 0 K", "program": "dft", "known_error": "In our tests of r²SCAN on nine mostly stiff crystals without moments, the gap's dE/d ln V was on average 1.0 eV from the measured one and its dE/dP 7 meV per GPa, though a soft crystal's error per GPa can be many times that."}, "notes": ["The remaining notes are on the crystal's structure and ground state.", "The gap in r²SCAN is typically 20 to 30% too narrow, by our tests."], "structure": {"cell": {"a": 6.635}, "sites": [["Ca", "4e", 0.2075, 0.2075, 0.2075], ["Mg", "4e", 0.711, 0.711, 0.711], ["Fe", "3c", 0, 0.5, 0.5], ["H", "4e", 0.8712, 0.8712, 0.8712], ["H", "6g", 0.2363, 0.5, 0.5], ["H", "12h", 0.263, 0.5, 0]], "relaxed_in": "r²SCAN", "starting_structure": "a calculated one from the Materials Project"}, "values": {"gap_slope_with_pressure_meV_per_GPa": 16.6, "gap_slope_with_log_volume_eV": -1.09, "least_direct_gap_slope_with_log_volume_eV": -1.09, "hydrostatic_bulk_modulus_GPa": 65.9}, "ground_state": {"method": "r²SCAN", "program": "dft", "energy_above_hull_meV_per_atom": 0, "band_gap_eV": 2.0, "magnetic_order": "none"}, "notes_on_the_results": {"notes": ["With 2% less and more volume (steps of 0.02 in ln V), and the shape and atoms relaxed, the pressure changes by +1.37 and −1.27 GPa, which is a bulk modulus of 65.9 GPa.", "The r²SCAN gap changes by +22 meV when squeezed and by −22 meV when stretched, so dE/d ln V is −1.09 eV and dE/dP is 16.6 meV per GPa.", "The gap stays direct, so the least direct gap has nearly the same slope."]}, "run_times": {"this_property": ["r²SCAN relaxation in a fixed cell, 3 runs (33 atoms, 128 k-points): from 18 s (4 steps) to 29 s (3 steps) on 16 vCPUs, summing to 69 s.", "r²SCAN single point with band energies (33 atoms, 32 k-points, bands at 26 k-points): 13 s on 16 vCPUs (AMD EPYC).", "r²SCAN single point with band energies, 2 runs (33 atoms, 32 k-points, bands at 16 k-points): 16 to 18 s each on 4 vCPUs (AMD EPYC).", "Together these used 24 vCPU-minutes."]}}